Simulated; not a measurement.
{"step": "Si3H8* + Br* → SiH3SiH2SiH2* + HBr*", "face": "hexagonal MoSi₂(10-11)", "about": "Part of a network of reactions for the thermal atomic layer deposition of MoSi2 on itself. The slab was cut from the crystal at rev-vdW-DF2's lattice (a = 4.612, c = 6.600 Å), and is 6.8 Å thick, with its lowest 45% of atoms held and Si outermost. In rev-vdW-DF2 it had the lowest surface energy, by only 0.7%, of 24 endings of 6 low-index faces that aren't polar, each in its smallest cell, at chemical potentials midway between those of the film's equilibria with its two neighbouring solids. In rev-vdW-DF2's tests of this slab with Cl, CO and an adatom, a finer k-mesh than the energies' moved an energy of adsorption by up to 0.02 eV (1.5%), a wider cell (where the site was the same) by 0.02 eV (1.3%), and more held layers by 0.03 eV (2.0%), where the percentages are of those energies' mean size. The solid MoSi2 of a cycle's reactions is the usual form, against which this one's static energy is +0.028 eV an atom in rev-vdW-DF2. The film is taken to be this form of the crystal, though it may grow in another, or be amorphous.", "method": "Plane-wave PAW DFT in our DFT code. rev-vdW-DF2 made the structures and vibrations, from starts that learned potentials proposed, and r²SCAN+rVV10, optB88-vdW and RPBE are single points on those structures. optB88-vdW is close kin to rev-vdW-DF2, so their agreement shows little, and RPBE has no dispersion, so it binds large fragments too weakly. A star marks what is adsorbed. Each fragment is alone in its cell on a clean face, where a film that grows is crowded and rough. Energies are electronic, with no zero-point energy unless they say so. The slab is Mo18Si42, with its lowest 27 atoms held, in a cell of 1.07 nm² by 25 Å, with a dipole correction. Its k-mesh is 2×2 shifted for structures and 3×3 for energies, which are extrapolated from a Gaussian smearing of 0.2 eV. Each energy had a search for lower electronic states. rev-vdW-DF2's also tested for a magnet, and the other methods have spin only where it found one. Wavenumbers are with the slab held still, so by the reduced mass the stretch of a bond to one of its atoms is too low, by up to about half where that atom is much the lighter. Reactants and products are each at their lowest found, and apart, from runs that aren't among those timed here. For a metal complex that any cycle doses, a whole silane, H2, O2, O3 and N2O, that is only among the forms in which it lands from the gas. Atoms count as bonded within 1.22 times the sum of their covalent radii plus 0.1 Å, and hollows of different stacking aren't told apart.", "search": "The learned potential PET-MAD began 36 scans and 80 guesses with the bonds half made, and refined the lowest, which it also tried at 24 other places. Another learned potential climbed from 32 copies of the lowest tops. DFT tried 2 of the lowest paths, and a lower one may exist. Moves between sites and conformers are taken to be faster than the step. One calculator jumped between all these structures, which is the likely cause of any warning on its trajectory's energy.", "known_errors": ["Against 15 barriers of small molecules on Ru, Rh, Ir and NiAl, derived from measurements (three are those of functionals that match molecular beams, one of them RPBE), the mean absolute error was 0.41 eV (46% of the mean size) in rev-vdW-DF2, 0.50 (55%) in r²SCAN+rVV10, 0.35 (39%) in optB88-vdW and 0.16 (18%) in RPBE. On average rev-vdW-DF2 put the 7 from the gas 0.56 eV (77%) too low, the 5 splittings on the surface 0.29 eV (31%) too low and the 3 recombinations 0.28 eV (22%) too high. In rev-vdW-DF2, 29 differences between them of over 0.2 eV (0.87 on average) were 58% off, and 86% had the right sign. So rev-vdW-DF2 missed our pass mark (0.2 eV and 25%, with differences under 50% off and 85% right in sign). RPBE met it. Trends between faces are barely tested. No measured case had a halogen, a precursor or a large ligand, or was on Mo or a silicide.", "A random 162 steps were searched again on PET-MAD alone, about three times as hard and from another seed. In rev-vdW-DF2 its top was over 0.1 eV lower (about 14% of a typical barrier) in 24, and that much higher in 11. Only 10 of the lower ones were converged saddles that lead to the products, and those were at most 0.5 eV lower.", "As a test of the program alone, VASP made r²SCAN+rVV10 single points on the same structures for 1099 steps of smaller fragments without spin. Its barriers differed from our DFT code's by a mean 0.004 eV (0.6% of their mean size), and by at most 0.03."], "outcome": "The top is a saddle that was converged on DFT's forces, with a negative curvature along its mode. DFT relaxations from its two sides gave the structures before and after it. Those could stop at 0.05 eV/Å, so either may be a shelf and no true minimum.", "top_above_the_reactants_eV": {"rev-vdW-DF2": 1.77, "r²SCAN+rVV10": 1.98, "optB88-vdW": 1.84, "RPBE": 1.88, "range": "0.21 eV, 11% of their mean size (0.21 eV without RPBE)"}, "reaction_energy_eV": {"rev-vdW-DF2": 0.37, "r²SCAN+rVV10": 0.36, "optB88-vdW": 0.62, "RPBE": 0.57, "range": "0.26 eV, 54% of their mean size (0.26 eV without RPBE)", "signs": "agree"}, "rates": {"about": "By transition-state theory, at kT/h over the highest in free energy of the top and the two sides, with no tunnelling, diffusion or count of equivalent paths. Where two fragments meet, a constant is per site, and is to be multiplied by both coverages. The adsorbate's atoms vibrate harmonically on a rigid slab, with imaginary modes and those under 50 cm⁻¹ raised to that, which understates the entropy of what is loosely bound.", "°C": [200, 300, 400], "forward": {"rev-vdW-DF2_zero_point_change_to_the_top_eV": -0.1, "rev-vdW-DF2_prefactor_over_the_top_at_300_°C_per_s": "1.6e+12", "log10_rate_constant_per_s": {"rev-vdW-DF2": [-5.6, -2.5, -0.3], "r²SCAN+rVV10": [-7.8, -4.3, -1.8], "optB88-vdW": [-6.4, -3.1, -0.8], "RPBE": [-6.8, -3.5, -1.1], "range": [2.2, 1.8, 1.5], "range_without_RPBE": [2.2, 1.8, 1.5]}}, "backward": {"rev-vdW-DF2_zero_point_change_to_the_top_eV": 0.0, "rev-vdW-DF2_prefactor_over_the_top_at_300_°C_per_s": "1.7e+13", "log10_rate_constant_per_s": {"rev-vdW-DF2": [-1.7, 0.9, 2.8], "r²SCAN+rVV10": [-4.1, -1.0, 1.1], "optB88-vdW": [0.2, 2.5, 4.1], "RPBE": [-0.8, 1.7, 3.4], "range": [4.3, 3.5, 3.0], "range_without_RPBE": [4.3, 3.5, 3.0]}}}, "in_rev-vdW-DF2": {"apart": {"Si3H8*": "no bond to the slab", "Br*": "Br to 1 Mo and 1 Si", "HBr*": "no bond to the slab", "SiH3SiH2SiH2*": "Si to 1 Si; Si to 1 Mo and 1 Si; H to 1 Mo and 1 Si; H to 1 Si"}, "along_the_path": {"before": {"eV_against_the_top_on_the_structures_mesh": -1.5, "parting_Si8–H10_Å": 1.52, "forming_H10–Br12_Å": 3.83, "bonded": "Br to 1 Si"}, "top": {"eV_against_the_top_on_the_structures_mesh": 0.0, "parting_Si8–H10_Å": 1.84, "forming_H10–Br12_Å": 1.83, "bonded": "Si to 1 Si; Br to 1 Si"}, "after": {"eV_against_the_top_on_the_structures_mesh": -0.87, "parting_Si8–H10_Å": 3.09, "forming_H10–Br12_Å": 1.45, "bonded": "Si to 1 Si"}}, "at_the_top": {"bonds_to_the_slab_Å": {"Si8–Si(s)": [2.6], "Br12–Si(s)": [2.88]}, "own_bonds_Å": {"Si1–H2": 1.5, "Si1–H3": 1.5, "Si1–H4": 1.5, "Si1–Si5": 2.36, "Si5–H6": 1.49, "Si5–H7": 1.5, "Si5–Si8": 2.37, "Si8–H9": 1.5, "Si8–H10": 1.84, "Si8–H11": 1.5, "H10–Br12": 1.83}, "bader_charge_e": -0.27, "bader_charges_e": {"Si1": 1.94, "Si5": 1.36, "Si8": 1.35, "Br12": -0.38}, "work_function_eV": {"clean": 5.07, "with_it": 5.18}, "largest_move_of_a_slab_atom_Å": 0.17, "wavenumbers_cm-1": "823i 24 37 51 60 73 80 90 107 124 169 202 363 381 412 434 480 489 551 618 645 684 713 841 850 886 904 913 916 2089 2112 2127 2129 2143 2149 2159", "structure_Å": "Si1 0.00 0.00 3.39; H2 -1.03 -0.16 2.31; H3 1.08 -1.00 3.15; H4 -0.66 -0.29 4.69; Si5 0.86 2.20 3.39; H6 2.24 2.24 2.84; H7 0.89 2.74 4.78; Si8 -0.59 3.58 2.12; H9 -1.05 4.82 2.82; H10 0.75 4.54 1.31; H11 -1.82 2.79 1.75; Br12 2.05 5.40 2.26; Si(s) -0.24 3.96 -0.42; Si(s) 3.88 5.03 0.06"}}, "notes": ["Si3H8* is taken as it lands from the gas, with no full bond from its Si to the slab. A form with one may be much lower, and may be the one in which it lands on another face."], "doubts": ["Some of these results are doubtful; see the notes after them."], "notes_on_the_results": {"doubts": ["Br* moves an atom of the slab by 0.8 Å, so it doesn't simply lie on the face as that was cut.", "SiH3SiH2SiH2* is 0.17 eV higher in rev-vdW-DF2 in the lowest pose found with no bond past the usual limit."]}, "run_times": ["a search for a fragment's poses with the learned potential PET-MAD (71 atoms): 670 s on 16 vCPUs (Intel Xeon).", "a search for a step's saddles with the learned potential PET-MAD (72 atoms): 3,716 s on 16 vCPUs (Intel Xeon).", "rev-vdW-DF2 search for a saddle and its ends in our DFT code, with the learned potential PET-MAD choosing the steps, 2 runs (72 atoms): 463 to 632 s each on 16 vCPUs (AMD EPYC, Intel Xeon).", "rev-vdW-DF2 relaxation of a slab in our DFT code (60 atoms): 35 s on 16 vCPUs (Intel Xeon).", "rev-vdW-DF2 single point on a slab in our DFT code, with a search for lower electronic states, 3 runs (60 to 72 atoms): 21 to 198 s each on 16 vCPUs (AMD EPYC, Intel Xeon).", "r²SCAN+rVV10 single point on a slab in our DFT code, with a search for lower electronic states, 2 runs (60 to 72 atoms): 94 to 201 s each on 16 vCPUs (Intel Xeon).", "optB88-vdW single point on a slab in our DFT code, with a search for lower electronic states, 2 runs (60 to 72 atoms): 38 to 43 s each on 16 vCPUs (Intel Xeon).", "RPBE single point on a slab in our DFT code, with a search for lower electronic states, 2 runs (60 to 72 atoms): 33 to 56 s each on 16 vCPUs (Intel Xeon).", "searches for saddles and their ends with a learned potential, and not DFT (72 atoms): 38 s on one shared H100.", "rev-vdW-DF2 force constants of an adsorbate by finite differences in our DFT code, 2 runs (72 atoms): 252 to 357 s each on 16 vCPUs (AMD EPYC, Intel Xeon)."]}